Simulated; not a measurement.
{"title": "On fluorinated bixbyite In₂O₃(111), with 3.4 F per nm², Ga(NMe₂)₃ hands one NMe₂ to one In atom, and leaves with one of the surface's halogen atoms", "sort": "barrier of a ligand exchange", "process": "A model of a step in thermal atomic layer etching. Materials and reagents are varied systematically, so this pair needn't be a known or workable etch.", "equation": "F* + Ga(NMe₂)₃ → NMe₂* + GaF(NMe₂)₂", "notation": "A star marks what is bound to the surface. Each gas is the one written molecule, though some would condense or form dimers, as those of Al and Ga do strongly. NMe₂ is dimethylamide.", "surface": "fluorinated bixbyite In₂O₃(111), with 3.4 F per nm². The reacting atom is one of the top In atoms, chosen for its bonds to F. It starts with 3 O and 3 F as neighbours, of which no F is terminal. Only paths that hand the ligand to that atom were searched.", "series": [{"series": "On fluorides and fluorinated surfaces, Ga(NMe₂)₃ hands one NMe₂ to a metal atom, and leaves with one of the surface's halogen atoms", "what_changes": "the surface", "here": "fluorinated bixbyite In₂O₃(111), with 3.4 F per nm²"}, {"series": "On fluorinated bixbyite In₂O₃(111), with 3.4 F per nm², a reagent hands one NMe₂ to one In atom, and leaves with one of the surface's halogen atoms", "what_changes": "the reagent", "here": "Ga(NMe₂)₃"}, {"series": "On fluorinated bixbyite In₂O₃(111), with 3.4 F per nm², M(NMe₂)₃ hands one NMe₂ to one In atom, and leaves with one of the surface's halogen atoms", "what_changes": "the central atom M", "here": "Ga"}, {"series": "On fluorinated bixbyite In₂O₃(111), with 3.4 F per nm², GaL₃ hands one L to one In atom, and leaves with one of the surface's halogen atoms", "what_changes": "the ligand L", "here": "NMe₂"}], "method": {"slab": "The slab was cut from the bulk crystal, with 3 trilayers, of which the lowest is held. Some of the top layer's O were each exchanged for two F, at places that were sought with the learned potential PET-MAD and ranked in r²SCAN+rVV10. Its back has the same ending, which is held too. For this record DFT relaxed all but the 43 held atoms of the slab's 126 (In₄₈O₆₆F₁₂), in a periodic cell of 14.32 by 14.32 Å at 120° (1.78 nm²) that is 27.5 Å high.", "dft": "Plane-wave PAW DFT, with a cutoff of 570 eV (around which the plane waves fade out), a 2×2 mesh of k-points shifted from Γ by 0.5 and 0.5 of a step, Gaussian smearing of 0.02 eV and a dipole correction. Each gas is one molecule in a box, at the same cutoff. Structures were converged on r²SCAN+rVV10's own forces, to 0.03 eV/Å unless a doubt says otherwise, by our optimiser, in which a learned potential only chooses the next point. Each energy is then a single point with a search for lower electronic states, magnetic ones included. The values in HSE06-D3(BJ), rev-vdW-DF2 and RPBE are such single points on r²SCAN+rVV10's structures, and not those methods' own minima or saddles. RPBE has no dispersion term, so can put a state that dispersion binds, as it does a large adsorbed molecule, far too high.", "search": "Paths were searched with the potential PET-MAD (PET-MAD-S 1.6, learned from r²SCAN without spin), with D3(BJ) added. From 36 choices of reacting atoms it relaxed 264 poses with the bonds half made, tried to climb from 50 of them to saddles, and drove the bonds from 20 other starts, and found 35 paths, repeats included. The choices were of these sorts: Ga goes to a bridging F of the same In atom; Ga goes to a bridging F that isn't bonded to that In atom. 5 of the lowest paths were then tried in the DFT run that was kept. The record gives one that runs downhill from the gas if there is one, and otherwise the lowest, preferring those without side reactions. Each saddle has a negative curvature in DFT, and was followed down on both sides. A lower path, or another reaction altogether, may exist. Any barrier between the gas and the path's start wasn't searched for in DFT. Where a path's products lie above its saddle, it was ranked mostly by their energy in the potential. The potential also searched for deeper bound states, from about 30 starts in which the ligand had already passed. By the potential, none was deep enough for its rise to the products to exceed the path's largest.", "zero_point_terms": "They are harmonic, from the vibrations of 6 atoms at and around the reacting bonds, with all the others held. None is given for a value whose free molecule isn't wholly among those atoms.", "warnings": "The optimiser's points go through the program's interface for dynamics, which can warn of a trajectory's energy whenever the search jumps to an unrelated structure. A real change of electronic state at a given structure shows against its single point, and is then listed as a doubt."}, "known_errors": ["This sort missed our check against the temperatures at which chlorosilanes begin to exchange Cl for F on fluoride powders, which tests only an order. Over 14 cases, the path's highest point over the free reagent in r²SCAN+rVV10 put 16 of 22 like pairs (73%) in the measured order, where the mark was 75% and chance gives 50%. No other reagent or sort of surface was tested. Si(CH₃)₄, which doesn't react, lay above SiCl₄ on 5 of the 5 fluorides that have both values, where the mark was 5 of 6. No single step's measured barrier was found.", "A search with twice the effort and another seed led DFT to a highest saddle or a product over 0.1 eV lower in 8 of 28 repeated cases (by up to 1.19 eV), and to another sort of outcome in 3. On bare oxides alone, it found a lower one in 4 of 7. A finer k-mesh changed 14 cases' energies by 0.003 eV on average (0.4% of their mean size), and by at most 0.01.", "Molecules and crystals passed our check of the changes between like cases, against measured or tabulated enthalpies, which include the vibrations that these energies lack. r²SCAN+rVV10's mean errors, with their shares of the enthalpies' mean size, were 0.17 eV (5%) for 19 sublimations of halides, 0.10 eV (9%) for 13 gaseous dimers and adducts, 0.31 eV (33%) for 9 gas reactions that each exchange two to four F for Cl (half of it from InF₃ alone) and 0.33 eV (35%) for 4 reactions that form gaseous acetylacetonates. In the first two groups its values mostly lie above the enthalpies. On r²SCAN+rVV10's structures the four shares were 4, 8, 50 and 52% in HSE06-D3(BJ); 11, 10, 39 and 46% in rev-vdW-DF2; 43, 42, 41 and 53% in RPBE; 4, 5, 35 and 24% in ωB97M-V.", "Energies are electronic ones, extrapolated to no smearing, with no zero-point, thermal or entropy terms and no spin–orbit coupling. They hold for this slab and coverage, and the slab's size wasn't varied for this case."], "doubts": ["Some of these results are doubtful; see the notes after them."], "reacting_bonds": {"site_and_mechanism": "Ga goes to a bridging F that isn't bonded to that In atom", "bonds_to_form": ["N137–In102", "Ga127–F126"], "bonds_to_break": ["Ga127–N137"], "bonds_free_to_break_or_stay": ["F126–In104", "F126–In111"]}, "outcome": "One saddle was found on the path. The step's largest rise is from the adsorbed complex to the products apart.", "values": [{"quantity": "barrier", "definition": "The energy of the saddle less that of the adsorbed complex. The path itself starts 1.66 eV above the latter, and no barrier between those two was calculated.", "eV": {"HSE06-D3(BJ)": 2.25, "rev-vdW-DF2": 2.06, "RPBE": 2.26}, "zero_point_term_to_add_eV": {"r²SCAN+rVV10": -0.03}}, {"quantity": "saddle's energy from the gas", "definition": "The energy of the saddle less that of the reactants apart. It's negative where the saddle lies below the gas's level.", "eV": {"r²SCAN+rVV10": -0.88, "HSE06-D3(BJ)": -0.79, "rev-vdW-DF2": -0.39, "RPBE": 1.86}, "agreement": "The slab's 3 methods with dispersion agree on the sign, and span 0.49 eV, or 56% of r²SCAN+rVV10's value. RPBE, without dispersion, has the opposite sign to r²SCAN+rVV10."}, {"quantity": "reverse barrier", "definition": "The energy of the saddle less that of the path's end.", "eV": {"r²SCAN+rVV10": 0.4, "HSE06-D3(BJ)": 0.54, "rev-vdW-DF2": 0.43, "RPBE": 0.65}, "agreement": "The slab's 3 methods with dispersion span 0.14 eV, or 35% of r²SCAN+rVV10's value.", "zero_point_term_to_add_eV": {"r²SCAN+rVV10": -0.02}}, {"quantity": "largest rise", "definition": "Each method's own largest rise from one state to a later one, between the reactants and the products, among the states that it calculated. In r²SCAN+rVV10 it's from the adsorbed complex to the products apart.", "eV": {"HSE06-D3(BJ)": 4.45, "rev-vdW-DF2": 3.46, "RPBE": 2.26}}, {"quantity": "adsorption energy", "definition": "The energy of the adsorbed complex less that of the reactants apart. It's negative where the gas binds. That state is a chemically bound adduct, with Ga127–F126 formed. Only places near the reacting sites were searched.", "eV": {"HSE06-D3(BJ)": -3.04, "rev-vdW-DF2": -2.45, "RPBE": -0.4}}, {"quantity": "reaction energy", "definition": "The energy of the products apart less that of the reactants apart. It's negative where the step releases energy. The surface after was relaxed from this path's end, and may not be in its lowest form.", "eV": {"r²SCAN+rVV10": 1.19, "HSE06-D3(BJ)": 1.41, "rev-vdW-DF2": 1.01, "RPBE": 1.39}, "agreement": "The slab's 3 methods with dispersion agree on the sign, and span 0.40 eV, or 34% of r²SCAN+rVV10's value. RPBE, without dispersion, has the same sign as r²SCAN+rVV10."}, {"quantity": "reaction energy before anything leaves", "definition": "The energy of the path's end less that of the reactants apart.", "eV": {"r²SCAN+rVV10": -1.28, "HSE06-D3(BJ)": -1.32, "rev-vdW-DF2": -0.82, "RPBE": 1.21}, "agreement": "The slab's 3 methods with dispersion agree on the sign, and span 0.50 eV, or 39% of r²SCAN+rVV10's value. RPBE, without dispersion, has the opposite sign to r²SCAN+rVV10."}, {"quantity": "desorption energy of what leaves", "definition": "The energy of the products apart less that of the path's end. It includes the surface's relaxation afterwards, and no barrier to it was searched for.", "eV": {"r²SCAN+rVV10": 2.48, "HSE06-D3(BJ)": 2.74, "rev-vdW-DF2": 1.83, "RPBE": 0.18}, "agreement": "The slab's 3 methods with dispersion agree on the sign, and span 0.91 eV, or 37% of r²SCAN+rVV10's value. RPBE, without dispersion, has the same sign as r²SCAN+rVV10."}, {"quantity": "reaction energy once the surface has settled", "definition": "The same equation's energy, with the surface after in the lowest form that a separate search found for the ligand on that atom. It was relaxed by DFT, at a cutoff of 570 eV throughout, and no path to it was calculated. This record's doubts don't cover that form.", "eV": {"r²SCAN+rVV10": 0.06, "rev-vdW-DF2": 0.02, "RPBE": 0.41, "HSE06-D3(BJ)": -0.04, "ωB97M-V": 0.05}, "agreement": "The slab's 4 methods with dispersion disagree on the sign, and span 0.10 eV. RPBE, without dispersion, has the same sign as r²SCAN+rVV10."}], "notes": ["No rate is given, since the barrier or the vibrations that were calculated don't support one."], "states": {"about": "All of these are r²SCAN+rVV10's, unless a key names another method. An atom's number is its place in the cell, and a bonded neighbour is any atom within about 1.3 times the sum of the covalent radii, which at a saddle can be a mere contact. Energies count from the surface before the step, with any arriving gas far away. An imaginary wavenumber is from DFT's curvature along a direction that the optimiser's model gave, so its size is a lower limit. Atoms' moments are Hirshfeld's. A slab's gap and edges are those of the whole thin slab at its k-points, surface states and underside included, so they aren't the material's own. Those points omit Γ, so they can overstate even the slab's gap, and serve only to compare states. Where a molecule has no bound empty level, its LUMO is a state of its box. The dipole is the whole cell's, and is positive where its positive end is on top.", "in_order": [{"state": "the surface before the step", "is": "a minimum", "lengths_Å": {"F126–In104": 2.27, "F126–In111": 2.2}, "bonded_neighbours_Å": {"In102": "O85 2.11, O86 2.11, O84 2.11, F122 2.22, F123 2.22, F121 2.22", "In104": "O114 2.14, O89 2.15, O117 2.19, O80 2.24, O94 2.27, F126 2.27", "In111": "O89 2.08, O92 2.14, O118 2.15, O86 2.28, F126 2.20, F122 2.29", "F126": "In111 2.20, In104 2.27"}, "bader_charges_e": {"In102": 2.03, "In104": 1.99, "In111": 2.01, "F126": -0.79}, "gap_eV": {"r²SCAN+rVV10": 1.99, "HSE06-D3(BJ)": 2.96}, "band_edges_from_the_vacuum_eV": {"r²SCAN+rVV10": {"highest_filled": -7.25, "lowest_empty": -5.26}, "HSE06-D3(BJ)": {"highest_filled": -7.94, "lowest_empty": -4.98}}, "dipole_e_Å": 0.04}, {"state": "the arriving gas", "is": "a molecule of GaC₆H₁₈N₃", "lengths_Å": {"Ga127–N137": 1.81}, "bonded_neighbours_Å": {"Ga127": "N128 1.81, N137 1.81, N146 1.81", "N137": "C139 1.44, C138 1.44, Ga127 1.81"}, "bader_charges_e": {"Ga127": 1.65, "N137": -1.27}, "homo_lumo_gap_eV": {"r²SCAN+rVV10": 4.29, "HSE06-D3(BJ)": 4.8}}, {"state": "the adsorbed complex", "is": "a minimum off the path, the lowest that was found with the gas whole, which may lie at another site", "lengths_Å": {"Ga127–N137": 1.94, "Ga127–F126": 1.88, "N146–In97": 2.33}, "bonded_neighbours_Å": {"In97": "O113 2.12, O94 2.13, O95 2.23, O72 2.30, O92 2.31, N146 2.33", "F126": "Ga127 1.88, In111 2.16", "Ga127": "N128 1.84, N137 1.94, N146 1.95, F126 1.88", "N137": "C139 1.48, C138 1.49, Ga127 1.94, In104 2.38", "N146": "C148 1.47, C147 1.48, Ga127 1.95, In97 2.33"}, "bader_charges_e": {"In97": 1.91, "F126": -0.79, "Ga127": 1.78, "N137": -1.2, "N146": -1.2, "sum over the atoms from the gas": 0.24}, "gap_eV": {"r²SCAN+rVV10": 0.42, "HSE06-D3(BJ)": 1.33}, "dipole_e_Å": 0.72, "other_bonds_since_the_reactants": "In97–N146 and In104–N137 formed"}, {"state": "the path's start", "is": "a minimum", "energy_eV": -1.4, "lengths_Å": {"N137–In102": 2.43, "Ga127–F126": 3.53, "Ga127–N137": 1.96, "F126–In104": 2.92, "F126–In111": 2.34}, "other_bonds_since_the_reactants": "In97–F126, In111–N146 and F122–Ga127 formed, and In102–F122 parted"}, {"state": "the saddle", "is": "a saddle", "energy_eV": -0.88, "lengths_Å": {"N137–In102": 2.29, "Ga127–F126": 2.06, "Ga127–N137": 2.48, "F126–In104": 4.09, "F126–In111": 3.13}, "angles_deg": {"Ga127–N137–In102": 108, "N137–Ga127–F126": 147, "In104–F126–Ga127": 121, "In111–F126–Ga127": 72}, "imaginary_wavenumber_per_cm": 62, "bonded_neighbours_Å": {"In104": "O114 2.08, O89 2.10, O80 2.14, O117 2.18, O94 2.26", "In111": "O89 2.08, O92 2.15, O86 2.16, O118 2.18, N146 2.30, F122 2.55", "F126": "Ga127 2.06, In97 2.25", "Ga127": "N128 1.81, N146 1.91, F122 1.89, F126 2.06", "N137": "C138 1.47, C139 1.48, In102 2.29"}, "bader_charges_e": {"In102": 1.89, "In104": 1.91, "In111": 1.89, "F126": -0.8, "Ga127": 1.82, "N137": -1.12}, "gap_eV": {"r²SCAN+rVV10": 0.52, "HSE06-D3(BJ)": 1.4}, "dipole_e_Å": 0.75, "other_bonds_since_the_reactants": "In97–F126, In111–N146 and F122–Ga127 formed"}, {"state": "the path's end", "is": "a minimum", "energy_eV": -1.28, "lengths_Å": {"N137–In102": 2.12, "Ga127–F126": 1.86, "Ga127–N137": 3.8, "F126–In104": 3.97, "F126–In111": 3.68}, "bonded_neighbours_Å": {"In102": "N137 2.12, O84 2.14, O86 2.18, O85 2.18, F121 2.42, F123 2.46", "In104": "O114 2.08, O89 2.11, O80 2.13, O117 2.18, O94 2.28", "F126": "Ga127 1.86, In97 2.19", "Ga127": "N128 1.80, N146 1.91, F126 1.86, F122 1.87", "N137": "C138 1.46, C139 1.46, In102 2.12"}, "bader_charges_e": {"In102": 1.85, "In104": 1.91, "In111": 1.88, "F126": -0.78, "Ga127": 1.87, "N137": -1.13}, "gap_eV": {"r²SCAN+rVV10": 0.2, "HSE06-D3(BJ)": 1.0}, "dipole_e_Å": 0.71, "other_bonds_since_the_reactants": "In97–F126, In111–N146 and F122–Ga127 formed, and In102–F122 and In111–F122 parted"}, {"state": "the surface after the step", "is": "a minimum", "lengths_Å": {"N137–In102": 2.29}, "bonded_neighbours_Å": {"In102": "O84 2.12, O85 2.13, O86 2.15, N137 2.29, F121 2.33, F122 2.35, F123 2.49", "In104": "O114 2.08, O89 2.12, O80 2.13, O117 2.16, O94 2.28", "In111": "O89 2.08, O92 2.11, O86 2.13, O118 2.13, F122 2.19", "N137": "C139 1.44, C138 1.44, In102 2.29"}, "bader_charges_e": {"In102": 1.98, "In104": 1.88, "In111": 1.91, "N137": -0.87}, "moments_muB": {"cell": -1.0, "In102": 0.0}, "gap_eV": {"r²SCAN+rVV10": 0.0, "HSE06-D3(BJ)": 0.0}, "dipole_e_Å": 1.1}, {"state": "the leaving gas", "is": "a molecule of GaC₄H₁₂N₂F", "lengths_Å": {"Ga127–F126": 1.76}, "bonded_neighbours_Å": {"F126": "Ga127 1.76", "Ga127": "F126 1.76, N146 1.79, N128 1.79"}, "bader_charges_e": {"F126": -0.75, "Ga127": 1.75}, "homo_lumo_gap_eV": {"r²SCAN+rVV10": 4.14, "HSE06-D3(BJ)": 4.93}}]}, "structures": {"about": "Positions in Å of the reacting groups and the atoms that hold them, with the vacuum along +z. The minima and saddles are r²SCAN+rVV10's. The slab is periodic in its plane, so two bonded atoms may be printed a cell apart.", "the path's end": "O80 6.84 0.07 11.05; O84 15.92 0.95 12.39; O85 14.31 -1.87 12.45; O86 12.70 0.89 12.47; O89 9.02 0.74 12.64; O92 10.78 -1.69 12.50; O94 7.51 -2.12 12.78; In97 9.27 -3.29 13.01; In102 14.38 0.01 13.55; In104 7.08 0.09 13.17; In111 10.87 0.24 13.47; O114 5.31 -0.80 13.78; O117 6.99 2.15 13.87; O118 10.85 2.37 13.88; F121 14.33 2.30 14.31; F122 12.05 -1.89 14.78; F123 16.38 -1.16 14.36; F126 9.24 -2.63 15.10; Ga127 10.68 -1.90 16.04; N128 11.03 -2.88 17.52; C129 11.72 -4.14 17.32; C130 11.30 -2.27 18.80; H131 11.51 -4.55 16.33; H132 11.38 -4.87 18.06; H133 12.81 -4.04 17.42; H134 12.37 -2.06 18.97; H135 10.97 -2.95 19.61; H136 10.75 -1.34 18.92; N137 14.05 -0.20 15.63; C138 14.60 0.79 16.55; C139 14.36 -1.51 16.20; H140 14.22 1.79 16.36; H141 15.70 0.83 16.55; H142 14.31 0.51 17.57; H143 13.74 -1.68 17.09; H144 15.41 -1.59 16.52; H145 14.16 -2.34 15.52; N146 10.25 -0.07 15.70; C147 11.07 0.84 16.54; C148 8.82 0.21 15.93; H149 10.80 0.73 17.59; H150 10.90 1.87 16.23; H151 12.12 0.59 16.39; H152 8.58 0.14 17.00; H153 8.20 -0.53 15.42; H154 8.55 1.22 15.61"}, "notes_on_the_results": {"doubts": ["The path's start lies 1.66 eV above the adsorbed complex. No path up to it was converged, so a higher saddle may lie there.", "In the path's end and the surface after the step the gap has closed, or nearly, so electrons have probably moved in a way that this functional and cell describe poorly.", "This path leaves the surface 1.13 eV above its lowest form, so its reaction energy, and any rise to its products, overstate what the exchange has to cost."]}, "run_times": ["search for a molecule's low forms with the learned potential OrbMol-v2, 2 runs (20 to 28 atoms): 96 to 105 s each on 8 vCPUs (AMD EPYC, Intel Xeon).", "search for the step's paths with the learned potential PET-MAD and D3(BJ) (154 atoms): 6,652 s on 16 vCPUs (AMD EPYC).", "r²SCAN+rVV10 relaxation, with the learned potential PET-MAD choosing the steps, 7 runs (126 to 154 atoms): 103 to 1,036 s each on 16 vCPUs (AMD EPYC, AMD EPYC 9755, Intel Xeon).", "r²SCAN+rVV10 single point, with a search for lower electronic states, 12 runs (126 to 154 atoms): 194 to 2,524 s each on 16 vCPUs (AMD EPYC, AMD EPYC 9755, Intel Xeon).", "r²SCAN+rVV10 relaxation of a molecule in the DFT code, with the learned potential PET-MAD choosing the steps (28 atoms): 31 s on 16 vCPUs (AMD EPYC).", "r²SCAN+rVV10 single point of a molecule in the DFT code, with a search for lower electronic states, 3 runs (20 to 28 atoms): 36 to 55 s each on 16 vCPUs (AMD EPYC, Intel Xeon).", "r²SCAN+rVV10 search for saddles and their ends in the DFT code, with the learned potential PET-MAD choosing the steps (154 atoms): 47,683 s on 16 vCPUs (Intel Xeon).", "r²SCAN+rVV10 search for saddles and their ends in the DFT code, with the learned potential PET-MAD choosing the steps (154 atoms): 18,838 s on 32 vCPUs (AMD EPYC).", "r²SCAN+rVV10 single point, with a search for lower electronic states, 4 runs (134 to 154 atoms): 468 to 641 s each on 32 vCPUs (AMD EPYC 9755, Intel Xeon 6975P-C).", "r²SCAN+rVV10 relaxation, with the learned potential PET-MAD choosing the steps (134 atoms): 1,729 s on 32 vCPUs (AMD EPYC 9755).", "r²SCAN+rVV10 relaxation of a molecule in the DFT code, with the learned potential PET-MAD choosing the steps, 2 runs (20 atoms): 36 to 146 s each on 8 vCPUs (AMD EPYC, AMD EPYC 9755).", "r²SCAN+rVV10 single point of a molecule in the DFT code, with a search for lower electronic states, 2 runs (20 atoms): 37 to 64 s each on 8 vCPUs (AMD EPYC, AMD EPYC 9755).", "rev-vdW-DF2 single point of a molecule in the DFT code, with a search for lower electronic states, 3 runs (20 to 28 atoms): 24 to 44 s each on 16 vCPUs (AMD EPYC, Intel Xeon).", "RPBE single point of a molecule in the DFT code, with a search for lower electronic states, 3 runs (20 to 28 atoms): 15 to 16 s each on 16 vCPUs (AMD EPYC).", "HSE06-D3(BJ) single point of a molecule in the DFT code, with a search for lower electronic states, 3 runs (20 to 28 atoms): 10 to 15 s each on one H200.", "rev-vdW-DF2 single point of a molecule in the DFT code, with a search for lower electronic states (20 atoms): 47 s on 8 vCPUs (AMD EPYC 9755).", "RPBE single point of a molecule in the DFT code, with a search for lower electronic states (20 atoms): 23 s on 8 vCPUs (AMD EPYC 9755).", "HSE06-D3(BJ) single point of a molecule in the DFT code, with a search for lower electronic states (20 atoms): 11 s on one H100.", "rev-vdW-DF2 single point, with a search for lower electronic states, 2 runs (126 to 134 atoms): 174 to 235 s each on 16 vCPUs (AMD EPYC).", "RPBE single point, with a search for lower electronic states, 2 runs (126 to 134 atoms): 143 to 180 s each on 16 vCPUs (AMD EPYC).", "HSE06-D3(BJ) single point, with a search for lower electronic states, 2 runs (126 to 134 atoms): 31 to 37 s each on one H200.", "rev-vdW-DF2 single points on 4 structures in the DFT code, with a search for lower electronic states (154 atoms): 1,945 s on 32 vCPUs (AMD EPYC 9755).", "RPBE single points on 4 structures in the DFT code, with a search for lower electronic states (154 atoms): 1,511 s on 32 vCPUs (AMD EPYC 9755).", "HSE06-D3(BJ) single points on 4 structures in the DFT code, with a search for lower electronic states (154 atoms): 164 s on one H100.", "r²SCAN+rVV10 force constants by finite differences in the DFT code (134 atoms): 1,807 s on 32 vCPUs (AMD EPYC 9755).", "r²SCAN+rVV10 force constants by finite differences in the DFT code, 5 runs (28 to 154 atoms): 150 to 2,468 s each on 16 vCPUs (AMD EPYC 9755, Intel Xeon 6975P-C).", "r²SCAN+rVV10 force constants by finite differences in the DFT code (20 atoms): 107 s on 8 vCPUs (AMD EPYC 9755).", "search for bound states with the learned potential PET-MAD and D3(BJ) (154 atoms): 559 s on 16 vCPUs (AMD EPYC).", "ωB97M-V single point, with a search for lower electronic states, 2 runs (126 to 134 atoms): 99 to 116 s each on one H200.", "search for low forms with the learned potential PET-MAD and D3(BJ) (134 atoms): 928 s on 16 vCPUs (Intel Xeon).", "r²SCAN+rVV10 relaxation of a molecule in the DFT code, with the learned potential OrbMol-v2 choosing the steps, 2 runs (20 to 28 atoms): 26 to 39 s each on 16 vCPUs (AMD EPYC).", "ωB97M-V single point of a molecule in the DFT code, with a search for lower electronic states, 2 runs (20 to 28 atoms): 17 to 29 s each on one H200."]}